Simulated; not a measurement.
{"formula": "BaFe2(P2O7)2", "space_group": "C2/c", "property": "relaxed structure and formation energy", "method": {"name": "r²SCAN+U (U = 2.5 eV on Fe)", "program": "dft", "known_error": "On oxides and halides with a U in our tests, it missed measured formation enthalpies by 0.03 eV per atom and volumes by 1% on average. Its competing phases and elements may have used any of our builds. Put on one zero, their energies agreed within 0.13 meV per atom in nine of ten, but about one magnetic run in fifty ended in another state."}, "notes": ["A learned potential took the relaxation's first steps, and DFT finished it. No distortion of lower symmetry was looked for, except any that an order of spins or orbitals brings, so the crystal may be unstable against one.", "The hull is built from a list of measured and predicted phases of these elements, in the same method. Most of those were relaxed by a learned potential and then loosely by DFT, which in a few left the potential's cell as it was.", "The energies of the metals with a U, and of O₂, F₂ and Cl₂, each have a shift that is fitted to measured formation enthalpies.", "A label such as Fe1 counts that element's sites, in the structure's order.", "The formation energy is relative to bcc Ba, Fe's fitted energy, black P (measured enthalpies usually start from red P or else from white P, which lies higher) and O₂'s fitted energy.", "A real form can lie above another if it is made at high pressure or temperature. DFT can also misrank two forms, as r²SCAN puts rutile above anatase, and hcp Co above bcc.", "In our tests on oxides, the gap in r²SCAN with a U missed measured ones by 0.5 eV on average, and was about as often too wide as too narrow.", "r²SCAN+U can choose the wrong magnetic order, or give one to a crystal that really has none."], "caution": "Some of these results are doubtful; see the notes after them.", "structure": {"cell": {"a": 10.64, "b": 10.485, "c": 9.71, "beta": 103.21}, "sites": [["Ba", "4c", 0.25, 0.25, 0], ["Fe", "4a", 0, 0, 0], ["Fe", "4e", 0, 0.4506, 0.25], ["P", "8f", 0.0596, 0.3096, 0.5571], ["P", "8f", 0.2194, 0.0436, 0.2992], ["O", "8f", 0.0217, 0.1739, 0.5848], ["O", "8f", 0.0336, 0.4014, 0.8941], ["O", "8f", 0.0654, 0.3304, 0.4051], ["O", "8f", 0.1261, 0.0821, 0.1631], ["O", "8f", 0.1556, 0.0078, 0.4176], ["O", "8f", 0.1821, 0.4421, 0.2146], ["O", "8f", 0.1999, 0.3262, 0.6589]], "relaxed_in": "r²SCAN+U (U = 2.5 eV on Fe)", "before_relaxation": {"source": "a measured one from the Crystallography Open Database", "space_group": "C2/c", "cell": {"a": 10.586, "b": 10.463, "c": 9.685, "beta": 103.16}, "sites": [["Ba", "4c", 0.25, 0.25, 0], ["Fe", "4a", 0, 0, 0], ["Fe", "4e", 0, 0.4521, 0.25], ["P", "8f", 0.0606, 0.309, 0.5561], ["P", "8f", 0.219, 0.0435, 0.2985], ["O", "8f", 0.0243, 0.1727, 0.5832], ["O", "8f", 0.0337, 0.3997, 0.8942], ["O", "8f", 0.0648, 0.3323, 0.4054], ["O", "8f", 0.1264, 0.082, 0.1605], ["O", "8f", 0.1528, 0.0059, 0.4139], ["O", "8f", 0.1822, 0.4428, 0.2153], ["O", "8f", 0.2009, 0.3264, 0.6565]]}}, "values": {"formation_energy_eV_per_atom": -2.494, "energy_above_hull_meV_per_atom": 8, "band_gap_eV": 2.66, "gap_is_direct": false, "least_direct_gap_eV": 2.8, "density_g_per_cm3": 3.76, "volume_Å3_per_atom": 12.55, "magnetic_order": "ferrimagnetic", "kind_of_order_is_decided_in_this_method": true, "net_moment_μB_per_formula_unit": 0.0, "dimensions_of_bonding": 3, "is_polar": false, "nearest_neighbours_Å": {"P–O": 1.51, "Fe–O": 1.96, "Ba–O": 2.79}, "neighbours": {"Ba": "12 O at 2.79 to 3.33 Å [2 more O at 3.77 Å]", "Fe1 and Fe2": "6 O at 1.96 to 2.07 Å [FeO₆ octahedron, angles 82 to 100°]", "P1 and P2": "4 O at 1.51 to 1.62 Å", "O1, O2, O4, O5 and O6": "1 P at 1.51 to 1.53 Å, 1 Fe at 1.99 to 2.07 Å (P–O–Fe 131 to 151°) and 1 Ba at 2.79 to 3.10 Å", "O3": "1 P at 1.51 Å and 1 Fe at 1.96 Å (P–O–Fe 139°)", "O7": "2 P at 1.60 and 1.62 Å (128° apart) and 1 Ba at 3.33 Å"}, "shortest_distances_of_other_pairs_Å": {"Ba–P": 3.27, "Ba–Fe": 3.73}, "lowest_mixture_of_other_formulas": [{"formula": "Fe4(P2O7)3", "space_group": "P2_1/c", "share_of_atoms": 0.738, "formation_energy_eV_per_atom": -2.243, "structure_is_from": "the Materials Project"}, {"formula": "Ba2P2O7", "space_group": "Pnma", "share_of_atoms": 0.262, "formation_energy_eV_per_atom": -3.112, "structure_is_from": "the Materials Project"}], "energy_above_that_mixture_meV_per_atom": -24}, "measured": ["Measured at 298 K: a = 10.586 Å, b = 10.463 Å, c = 9.685 Å and β = 103.16° (Boutfessi et al., Acta Crystallographica C, 1996; COD 2005098). The relaxed volume is 1.0% larger. In the measured cell, the relaxed fractional coordinates put every atom within 0.05 Å of its measured place.", "Measured: volume 12.44 Å³/atom (298 K, diffraction)."], "notes_on_the_results": {"notes": ["Through its 12 O, Ba shares faces with 2 Fe, edges with 6 P, and corners with 4 Fe and 2 P. Through its 6 O, Fe1 shares faces with 2 Ba, and corners with 6 P. Through its 6 O, Fe2 shares corners with 4 Ba and 6 P. Through its 4 O, P1 shares an edge with 1 Ba, and corners with 1 Ba, 3 Fe and 1 P (P–O–P 128°). Through its 4 O, P2 shares edges with 2 Ba, and corners with 3 Fe and 1 P (P–O–P 128°).", "The crystal lies 8 meV per atom above another structure of this formula, a measured one (COD 1562446) in space group P-1. That structure has a formation energy of −2.502 eV per atom and 13.5 Å³ per atom, and is listed with 21 atoms in its primitive cell. On its own mesh of k-points, that structure's gap is 3.0 eV in r²SCAN+U (a full calculation may find another magnetic order, and a gap that differs by about 1 eV).", "Its opposed Fe moments are equal, as in an antiferromagnet, and it counts as ferrimagnetic only because no symmetry relates their sites.", "Occupations of the d shells' natural orbitals, out of 1 for each spin, with U = 2.5 eV on Fe: Fe1, majority 0.99 × 5 and minority 0.22, 0.21, 0.09, 0.08, 0.07; Fe2, majority 1.00 × 2, 0.99 × 3 and minority 0.22, 0.21, 0.11, 0.08, 0.06.", "The band gap runs from the top of the valence bands at Γ in the spin of the positive moments to the bottom of the conduction bands at Γ in the other. The least direct gap within one spin lies at the zone-boundary point k = (0.5, 0.5, 0). Here k is in the reciprocal axes of the conventional cell."]}, "run_times": {"relaxation_and_ground_state": ["The learned potential PET-OMat, first guess at the structure, which DFT may not use (42 atoms): 13 s on 4 vCPUs (AMD EPYC).", "r²SCAN+U single point, 16 runs (spin-polarised): from 8 s (42 atoms, 18 k-points, light settings) to 1.9 min (84 atoms, 48 k-points) on 16 vCPUs (AMD EPYC), summing to 7.4 min.", "r²SCAN+U single point, 3 runs (42 atoms): from 41 s (18 k-points, light settings) to 2.6 min (96 k-points, spin-polarised) on 4 vCPUs, summing to 4.5 min.", "r²SCAN+U single point (42 atoms, 75 k-points, spin-polarised): 4 s on one H100 GPU.", "r²SCAN+U relaxation (42 atoms, 18 k-points, spin-polarised, 7 steps): 6 s on one H100 GPU.", "r²SCAN+U single point with band energies, 3 runs (42 atoms, 96 k-points, spin-polarised): from 5 s (bands at 17 k-points) to 5 s (bands at 41 k-points) on one H100 GPU, summing to 15 s.", "Together these used 2.3 vCPU-hours and 24 s of an H100."]}}